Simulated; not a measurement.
{"formula": "Ta7Mo", "space_group": "R-3m", "property": "optical response and colour of a metal", "method": {"name": "r²SCAN", "program": "dft", "known_error": "In our tests on 21 metals, its reflectance near 633 nm missed the measured one by 4 percentage points in the median, but by 19 to 28 in copper, TiN and AuAl₂, and in an earlier test by 38 in VN."}, "notes": ["The spectrum is that of independent particles, without local fields or spin–orbit coupling. The free electrons' damping isn't calculated, but taken as 0.1 eV. The transitions between bands are smeared by 0.1 eV, and their lifetimes, which would smooth peaks and dips, are left out.", "A reflectance is a flat surface's at normal incidence, and the colour is that of its mirror reflection in daylight. They and ε are means over polarisations. The film is free-standing and has that mean ε, and the sunlight is AM1.5G. The sphere is far smaller than the wavelength, and a value for a range is a mean over photon energy. The dip is the lowest clear local minimum from 390 to 750 nm, and its place is only rough.", "The lowest plasmon is taken as the first energy at which ε₁ rises through zero with an ε₂ under 2, or under 5 if that zero is sharp. The strongest peak of energy loss can lie far higher. Over 8 eV ε₁ often grazes zero, so the plasmon can be many eV wide, and another zero could have counted. Its energy hasn't been tested against measurement."], "caution": "The crystal's structure or ground state is in some doubt; see the notes after the results.", "structure": {"cell": {"a": 4.636, "c": 22.812}, "sites": [["Ta", "3a", 0, 0, 0], ["Ta", "6c", 0, 0, 0.1275], ["Ta", "6c", 0, 0, 0.253], ["Ta", "6c", 0, 0, 0.3778], ["Mo", "3b", 0, 0, 0.5]], "relaxed_in": "r²SCAN", "starting_structure": "a calculated one from the Alexandria database"}, "values": {"unscreened_plasma_energy_of_free_electrons_eV": 6.04, "least_unscreened_plasma_energy_over_polarisations_eV": 5.91, "polarisation_of_plasmon_and_onset": "none, as they are those of the mean ε", "lowest_plasmon_eV": 22.55, "interband_onset_eV": null, "reflectance_percent": {"450 nm": 46, "550 nm": 45, "633 nm": 50, "650 nm": 52}, "permittivity_at_633_nm": {"ε1": -2.5, "ε2": 12}, "dip_in_reflectance": {"wavelength_nm": 560, "reflectance_percent": 45}, "interband_ε2": {"0.5 eV": 123, "0.75 eV": 59, "1 eV": 24, "1.25 eV": 14, "1.5 eV": 11, "2 eV": 12, "3 eV": 17, "5 eV": 15}, "plasmonic_quality_−ε1/ε2_at_633_nm": 0.21, "colour_CIELAB": {"L*": 74, "a*": 2, "b*": 0, "C*": 2}, "sunlight_absorbed_by_an_opaque_piece_percent": 33, "daylight_through_a_10_nm_film_percent": 32, "width_of_hyperbolic_range_eV": 0.0, "absorption_of_a_small_sphere_in_water_um2_per_um3": {"400 to 700 nm": 16, "700 to 1350 nm": 4.6}, "mean_interband_ε2_from_800_to_2500_nm": 38}, "ground_state": {"method": "r²SCAN", "program": "dft", "energy_above_hull_meV_per_atom": 23, "magnetic_order": "none"}, "notes_on_the_results": {"notes": ["The free electrons' plasma energy is 6.04 eV (5.9 across c and 6.3 along c). The mean ε₁ first rises through zero at 2.09 eV, but with an ε₂ of 13 that is too damped to count as a plasmon. The lowest zero that is sharp, or has little loss, is the plasmon at 22.55 eV.", "Up to 8 eV, the mean ε₂ of the transitions between bands has local peaks of 18 at 3.2 eV and 18 at 5.4 eV. It is already over 1 at 0.3 eV, the lowest energy that is looked at, so no onset is given. A clear window, in which it stays under 1 just above the plasmon, is looked for only where the plasmon lies under 5 eV.", "Between 0.5 and 5 eV, a small sphere of it in water absorbs with its most prominent peak at 1.97 eV, where its cross-section for each volume is 17 μm² per μm³ and ε is −2.3 + 12i. By 5 eV that cross-section has risen further, to 30. The sphere's plasmon needs ε₁ near −3.5 and a small ε₂.", "From 2.07 eV to 2.14 eV, ε₁ is negative for one polarisation and positive for another, and that is the widest of several such stretches. But to count as hyperbolic it has to be larger in size than ε₂ in both, and no such range is 0.05 eV wide. Within that stretch it comes nearest at 2.10 eV, where ε is 0.64 + 12i across c and −0.63 + 13i along c.", "The remaining notes are on the crystal's structure and ground state.", "Another structure of this formula, one from Alexandria in space group Cmmm, lies 5 meV per atom below the crystal."]}, "run_times": {"this_property": ["r²SCAN single point with independent-particle optics (8 atoms, 500 k-points, 138 bands, k·p interpolation between the k-points): 2.3 min on 4 vCPUs (Intel Xeon)."]}}